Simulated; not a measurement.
{"title": "The residual resistivity of Ru (hcp) with P on sites of Ru, 12.0 for each 100 of all its sites", "composition, at.%": {"Ru": 88.0, "P": 12.0}, "the perfect crystal": "Ru (hcp), P6_3/mmc (194)", "series": ["The residual resistivity of Ru (hcp) with P on sites of Ru", "The residual resistivity of Ru (hcp) with defects, about 12 for each 100 of all the crystal's sites", "The residual resistivity of metals with P on sites of the host, about 12 for each 100 of all the crystal's sites"], "method": "The Kubo–Greenwood formula, summed by our own script on the levels and velocities of plane-wave PAW DFT in VASP 6.6.1, in r²SCAN, PBEsol and LDA, all on structures that PBEsol relaxed at 400 eV on 2×2×2 k-points. Each method has one self-consistent run on each cell, on 8 other inequivalent k-points, at 400 eV, with a Gaussian smearing of 0.1 eV and the PBE PAW datasets P and Ru. The runs have no spin, and no moments were tried. A periodic cell conducts perfectly by itself, so each one's conductivity, as a mean over directions, was summed with an added scattering rate η of 0.1 to 0.5 eV (a Lorentzian's half width), and fitted to 1/(ρ + aη) + cη. The result is the cells' mean ρ, and the extrapolation is our own. The atoms are at rest, so it leaves out phonons, as well as grain boundaries, surfaces, spin–orbit coupling and localisation beyond the cell.", "structures found by": "Three supercells of different shapes each had 192 Ru sites. In each, 23 random Ru atoms were replaced by P. Each cell was shaken and relaxed on the learned potential PET-MAD, and PBEsol then relaxed its atoms and its cell. The disorder is frozen in, and wasn't annealed. We didn't calculate whether the crystal would hold so much, or would hold it in this form, so a real film may instead have other defects, clusters or a second phase.", "our tests": "We compared about 680 of our results with about 3 defects for each 100 sites, in PBEsol, with the dilute limit by another method and program, which they needn't match exactly. In hosts with ample carriers, about 530 defects with no spin gave a median of 0.99 times that limit, with four fifths between 0.78 and 1.22 times, and all between 0.3 and 2.5. Another 70 weak scatterers, whose limit is under 5 µΩ·cm, gave 0.8 to 2.3 times, and 34 that were run with spin 0.2 to 1.9. In semimetals and other hosts with few carriers, 46 gave 0.1 to 3.3 times. That leaves out the cases that we call unresolved and ten whose guests lay in another place, and no larger amount was compared. The functionals share these errors, so their spread is no bound on them.", "lab check": "This method narrowly passed its lab check on crystals. r²SCAN (or PBEsol, for three with moments) was off by a factor of 1.32 on average, where our limit for passing is 1.35, against the measured residual resistivities of 21 crystals with 2 to 26% of vacancies or solutes. It gave 0.6 to 1.3 times the measured value, but 3.5 times for one nitride whose perfect crystal is unstable. It put in the right order all ten pairs that differ only in amount, and whose measured values differ by over 20%. None had interstitials or exchanged atoms, and none was of NiAl, TiN, Ru, Mo, Rh or Ir.", "results": {"r²SCAN": {"the residual resistivity, in µΩ·cm": 82.7, "the same from each cell alone, µΩ·cm": [82.5, 80.7, 85.0], "the same from η of 0.2 to 0.6 eV, µΩ·cm": 82.8, "the same for the perfect crystal, which should give zero, µΩ·cm": 0.3, "states at the Fermi level, per eV and atom": 0.78, "the perfect crystal's states there": 0.83}, "PBEsol": {"the residual resistivity, in µΩ·cm": 81.8, "the same from each cell alone, µΩ·cm": [81.5, 80.0, 83.8], "the same from η of 0.2 to 0.6 eV, µΩ·cm": 81.9, "the same for the perfect crystal, which should give zero, µΩ·cm": 0.3, "states at the Fermi level, per eV and atom": 0.82, "the perfect crystal's states there": 0.85}, "LDA": {"the residual resistivity, in µΩ·cm": 80.9, "the same from each cell alone, µΩ·cm": [80.6, 79.2, 82.9], "the same from η of 0.2 to 0.6 eV, µΩ·cm": 81.1, "the same for the perfect crystal, which should give zero, µΩ·cm": 0.3, "states at the Fermi level, per eV and atom": 0.82, "the perfect crystal's states there": 0.86}}, "the methods' range, as % of their mean": 2, "the resistivity over the number of defects for each 100 of all the sites, µΩ·cm": {"r²SCAN": 6.9, "PBEsol": 6.8, "LDA": 6.8}, "each element's rough share of the states at the Fermi level within the atoms' spheres, in r²SCAN, %": {"Ru": 99, "P": 1}, "the relaxed cells, in PBEsol": {"density, g/cm³": 11.7, "the perfect crystal's density, g/cm³": 12.7, "swelling over the perfect crystal with as many sites, % by volume (unsure by 0.5 points or more)": -0.5, "the largest principal strain of any cell against the perfect crystal, at equal volumes, % (unsure by up to 2 points)": 1.1, "rms move of the atoms from their sites, Å": 0.21, "shortest and typical distance from an atom of the first element to the nearest of the second, Å": {"P–P": [2.6, 3.04], "P–Ru": [2.26, 2.38], "Ru–Ru": [2.5, 2.58]}}, "the first cell": {"vectors, Å": [[5.443, -9.28, -8.544], [10.631, -0.002, 8.383], [-5.431, -9.264, 8.534]], "atoms, Å": [["P", 0.04, -12.49, 1.26], ["P", 3.71, -14.51, 5.33], ["P", 5.59, -12.11, 5.0], ["P", 3.92, -10.26, 0.82], ["P", 3.71, -9.92, 5.59], ["P", 3.79, -8.6, 3.18], ["P", 2.69, -7.69, 9.58], ["P", 8.28, -16.96, 5.02], ["P", 6.56, -8.46, -1.02], ["P", 5.43, -6.3, 2.91], ["P", 5.29, -6.28, 7.44], ["P", 9.39, -14.4, 5.39], ["P", 7.79, -12.27, 0.95], ["P", 6.58, -8.55, -5.59], ["P", 10.64, -10.65, 3.23], ["P", 10.64, -10.75, 7.02], ["P", 8.23, -7.84, -3.31], ["P", 6.83, -3.67, 2.95], ["P", 11.08, -12.67, 0.9], ["P", 10.56, -10.74, -1.07], ["P", 6.78, -0.84, 5.01], ["P", 12.14, -8.46, -0.93], ["P", 1.4, -3.94, -1.06], ["Ru", 1.33, -14.73, 1.06], ["Ru", 2.73, -15.5, 3.36], ["Ru", 1.34, -13.16, 3.21], ["Ru", -0.04, -12.39, 5.3], ["Ru", 1.22, -13.15, 7.46], ["Ru", -1.42, -10.06, 5.34], ["Ru", -0.11, -10.85, 7.46], ["Ru", -2.73, -7.73, 5.33], ["Ru", -1.46, -8.53, 7.47], ["Ru", 2.69, -17.01, 1.08], ["Ru", 4.15, -17.75, 3.14], ["Ru", 5.24, -15.46, 7.4], ["Ru", 2.68, -12.39, 1.07], ["Ru", 4.09, -13.1, 3.3], ["Ru", 2.58, -12.39, 5.36], ["Ru", 3.96, -13.2, 7.4], ["Ru", 1.36, -10.07, 1.12], ["Ru", 2.66, -10.82, 3.34], ["Ru", 1.2, -10.02, 5.36], ["Ru", 2.55, -10.82, 7.44], ["Ru", 1.25, -10.06, 9.53], ["Ru", 2.62, -10.79, 11.6], ["Ru", 0.02, -7.75, 1.08], ["Ru", 1.29, -8.53, 3.22], ["Ru", -0.07, -7.73, 5.33], ["Ru", 1.26, -8.49, 7.46], ["Ru", -0.13, -7.7, 9.51], ["Ru", 1.33, -8.37, 11.48], ["Ru", -1.39, -5.4, 5.33], ["Ru", -0.1, -6.16, 7.46], ["Ru", 3.99, -14.68, 1.08], ["Ru", 5.36, -15.51, 3.08], ["Ru", 2.73, -12.38, -3.22], ["Ru", 4.02, -13.14, -1.1], ["Ru", 6.08, -14.39, 5.2], ["Ru", 7.8, -15.55, 6.99], ["Ru", 5.28, -12.39, 1.0], ["Ru", 6.77, -13.05, 2.97], ["Ru", 6.64, -13.13, 7.42], ["Ru", 5.29, -12.35, 9.46], ["Ru", 6.58, -13.16, 11.61], ["Ru", 4.04, -10.07, -3.22], ["Ru", 5.28, -10.86, -1.13], ["Ru", 5.2, -10.61, 2.93], ["Ru", 5.24, -10.87, 7.24], ["Ru", 3.94, -10.09, 9.48], ["Ru", 5.25, -10.81, 11.6], ["Ru", 2.74, -7.74, -3.2], ["Ru", 3.98, -8.55, -1.08], ["Ru", 2.74, -7.8, 1.15], ["Ru", 2.57, -7.76, 5.38], ["Ru", 3.91, -8.44, 7.48], ["Ru", 3.93, -8.49, 11.57], ["Ru", 9.3, -17.8, 7.29], ["Ru", 1.41, -5.48, 1.14], ["Ru", 2.78, -6.18, 3.32], ["Ru", 1.32, -5.4, 5.36], ["Ru", 2.51, -6.22, 7.47], ["Ru", 6.67, -14.74, 1.03], ["Ru", 8.14, -15.18, 3.45], ["Ru", 0.05, -3.16, 1.03], ["Ru", 1.41, -3.9, 3.19], ["Ru", 5.43, -12.37, -3.26], ["Ru", 6.74, -13.09, -1.09], ["Ru", 9.26, -14.71, 9.42], ["Ru", -0.02, -15.48, 3.19], ["Ru", 8.03, -12.42, 5.21], ["Ru", 9.48, -12.85, 7.52], ["Ru", 7.9, -12.35, 9.51], ["Ru", -1.35, -13.18, 3.18], ["Ru", 6.69, -10.06, 0.94], ["Ru", 7.85, -10.77, 3.14], ["Ru", 6.54, -9.96, 5.16], ["Ru", 7.84, -10.79, 7.32], ["Ru", 6.58, -10.03, 9.45], ["Ru", 7.93, -10.82, 11.57], ["Ru", 6.55, -10.04, 13.73], ["Ru", -2.79, -10.83, 7.45], ["Ru", 5.46, -7.75, -3.16], ["Ru", 5.4, -7.75, 0.97], ["Ru", 6.74, -8.49, 3.02], ["Ru", 5.15, -7.61, 4.92], ["Ru", 6.58, -8.43, 7.28], ["Ru", 5.35, -7.72, 9.54], ["Ru", 6.63, -8.51, 11.6], ["Ru", 5.29, -7.77, 13.71], ["Ru", -4.12, -8.5, 7.5], ["Ru", 4.02, -5.43, -3.19], ["Ru", 5.31, -6.16, -1.1], ["Ru", 4.06, -5.44, 1.14], ["Ru", 4.06, -5.26, 5.67], ["Ru", 3.9, -5.52, 9.52], ["Ru", 5.26, -6.14, 11.62], ["Ru", 10.57, -15.42, 7.25], ["Ru", -2.73, -12.37, 5.3], ["Ru", 4.02, -3.92, -1.06], ["Ru", 2.7, -3.14, 1.08], ["Ru", 4.12, -3.85, 3.34], ["Ru", 2.66, -3.03, 5.36], ["Ru", 3.96, -3.47, 7.74], ["Ru", 9.5, -12.75, 2.65], ["Ru", 1.33, -0.81, 1.06], ["Ru", 2.74, -1.63, 3.13], ["Ru", 6.78, -9.92, -3.52], ["Ru", 7.83, -10.57, -1.31], ["Ru", -0.03, -16.99, 1.01], ["Ru", 10.67, -12.4, 5.1], ["Ru", 1.4, -13.19, -1.11], ["Ru", 9.31, -10.27, 0.94], ["Ru", 9.24, -10.03, 5.21], ["Ru", 9.33, -10.11, 9.41], ["Ru", -0.03, -10.83, 3.2], ["Ru", 9.61, -8.59, -1.19], ["Ru", 8.11, -7.84, 0.89], ["Ru", 9.35, -8.52, 3.05], ["Ru", 7.96, -7.71, 5.19], ["Ru", 9.33, -8.5, 7.33], ["Ru", 7.97, -7.8, 9.44], ["Ru", -1.34, -8.53, 3.19], ["Ru", 1.19, -14.63, 5.31], ["Ru", 8.03, -6.36, -1.3], ["Ru", 6.74, -5.5, 0.93], ["Ru", 8.09, -6.26, 3.0], ["Ru", 6.45, -5.17, 4.69], ["Ru", 7.99, -6.23, 7.33], ["Ru", 6.63, -5.52, 9.48], ["Ru", 7.97, -6.2, 11.6], ["Ru", 12.01, -14.69, 5.17], ["Ru", 2.65, -15.45, -1.07], ["Ru", 5.38, -3.12, 1.06], ["Ru", 5.33, -2.83, 5.49], ["Ru", 6.61, -4.1, 7.24], ["Ru", 12.13, -13.21, 3.04], ["Ru", -1.42, -10.05, 9.58], ["Ru", 5.38, -1.51, 3.16], ["Ru", 9.4, -9.96, -3.32], ["Ru", 12.01, -10.05, 5.12], ["Ru", 2.59, -10.87, -1.1], ["Ru", 10.75, -7.78, 0.98], ["Ru", 12.05, -8.49, 3.07], ["Ru", 10.66, -7.74, 5.19], ["Ru", 1.36, -8.48, -1.04], ["Ru", 9.37, -5.46, 0.92], ["Ru", 10.68, -6.19, 3.06], ["Ru", 9.3, -5.41, 5.18], ["Ru", 10.61, -6.18, 7.34], ["Ru", 9.31, -5.44, 9.46], ["Ru", 0.03, -6.19, 3.23], ["Ru", 2.62, -12.4, 9.49], ["Ru", 9.39, -3.9, 3.06], ["Ru", 8.0, -3.17, 5.19], ["Ru", 9.27, -3.88, 7.31], ["Ru", 7.99, -3.1, 9.41], ["Ru", -1.31, -3.88, 3.18], ["Ru", 7.6, -1.47, 7.23], ["Ru", 11.97, -10.18, 1.05], ["Ru", 13.41, -10.88, 3.03], ["Ru", 5.96, -17.2, 5.41], ["Ru", 13.41, -7.74, 0.92], ["Ru", 4.08, -8.54, -5.34], ["Ru", 6.62, -14.72, 9.44], ["Ru", 13.37, -6.22, 3.05], ["Ru", 11.99, -5.42, 5.19], ["Ru", 2.7, -6.24, -1.04], ["Ru", 10.67, -3.11, 5.2], ["Ru", 3.84, -10.05, 13.74], ["Ru", 10.6, -1.56, 7.32], ["Ru", 14.67, -10.1, 0.86], ["Ru", 5.36, -10.88, -5.41]]}, "run_times": ["relaxations with the learned potential PET-MAD, and not DFT, 4 runs (192 atoms): 36 to 78 s each on 4 vCPUs (AMD EPYC).", "PBEsol relaxation, in VASP, 5 runs (192 atoms): 1,174 to 6,144 s each on 32 vCPUs (AMD EPYC).", "r²SCAN single point with optical matrix elements, in VASP, 6 runs (192 atoms): 1,785 to 4,800 s each on 32 vCPUs (AMD EPYC, Intel Xeon).", "PBEsol single point with optical matrix elements, in VASP, 6 runs (192 atoms): 1,512 to 3,063 s each on 32 vCPUs (AMD EPYC, Intel Xeon).", "LDA single point with optical matrix elements, in VASP, 6 runs (192 atoms): 1,938 to 3,762 s each on 32 vCPUs (AMD EPYC)."]}